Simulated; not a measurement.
{"formula": "Fr3InP2", "space_group": "Ibam", "property": "relaxed structure and formation energy", "method": {"name": "r²SCAN+rVV10", "program": "dft", "known_error": "On compounds with a large volume per atom in our tests, it missed measured formation enthalpies by 0.06 eV per atom and volumes by 1.7% on average."}, "notes": ["The values with spin–orbit coupling rest on a further run, with no atom moved. All the others leave it out.", "The hull is built from a list of measured and predicted phases of these elements, in the same method. Most of those were relaxed by a learned potential and then loosely by DFT, which in a few left the potential's cell as it was.", "A label such as Fr1 counts that element's sites, in the structure's order.", "Nearly all the compounds of Fr from which the hull is built are copies of like elements' compounds, so a missing competing phase is likelier than usual.", "Francium has no stable isotope, so this crystal is radioactive."], "caution": "Some of these results are doubtful; see the notes after them.", "values": {"formation_energy_eV_per_atom": -0.464, "energy_above_hull_meV_per_atom": 12, "band_gap_eV": 0.51, "gap_is_direct": false, "least_direct_gap_eV": 0.55, "density_g_per_cm3": 5.97, "volume_Å3_per_atom": 39.24, "magnetic_order": "none", "formation_energy_with_spin_orbit_eV_per_atom": -0.473, "band_gap_with_spin_orbit_eV": 0.51, "least_direct_gap_with_spin_orbit_eV": 0.56, "dimensions_of_bonding": 3, "is_polar": false, "nearest_neighbours_Å": {"In–P": 2.66, "Fr–P": 3.53, "Fr–Fr": 3.57}, "neighbours": {"Fr1": "6 Fr (2 at 3.57 and 4 at 4.10 Å) and 4 P at 3.58 Å", "Fr2": "4 P (1 at 3.53, 1 at 3.79 and 2 at 3.88 Å), 2 In at 3.80 Å and 2 Fr at 4.10 Å [1 more P at 4.22 Å]", "In": "4 P at 2.66 Å [InP₄ tetrahedron, angles 96 to 118°]", "P": "2 In at 2.66 Å (84° apart) and 6 Fr at 3.53 to 3.88 Å"}, "shortest_distances_of_other_pairs_Å": {"In–In": 3.57}, "lowest_mixture_of_other_formulas": [{"formula": "Fr6InP3", "space_group": "P2_1/m", "share_of_atoms": 0.5, "formation_energy_eV_per_atom": -0.426, "structure_is_by_analogy": true}, {"formula": "Fr2P3", "space_group": "Fmmm", "share_of_atoms": 0.306, "formation_energy_eV_per_atom": -0.564, "structure_is_by_analogy": true}, {"formula": "Fr2In3", "space_group": "I4/mmm", "share_of_atoms": 0.194, "formation_energy_eV_per_atom": -0.269, "structure_is_by_analogy": true}], "energy_above_that_mixture_meV_per_atom": -27}, "structure": {"cell": {"a": 8.378, "b": 15.723, "c": 7.15}, "sites": [["Fr", "4a", 0, 0, 0.25], ["Fr", "8j", 0.216, 0.3205, 0], ["In", "4b", 0.5, 0, 0.25], ["P", "8j", 0.1681, 0.5876, 0]], "relaxed_in": "r²SCAN+rVV10", "before_relaxation": {"source": "a guess, made by putting other elements into another crystal's structure, with its cell estimated from like compounds, by learned potentials and a fit to DFT's volumes", "space_group": "Ibam", "cell": {"a": 8.439, "b": 15.833, "c": 7.235}, "sites": [["Fr", "4a", 0, 0, 0.25], ["Fr", "8j", 0.2215, 0.3228, 0], ["In", "4b", 0.5, 0, 0.25], ["P", "8j", 0.1718, 0.5874, 0]]}}, "notes_on_the_results": {"notes": ["DFT reaches this structure both by itself and after a learned potential has taken the relaxation's first steps. No distortion of lower symmetry was looked for, except any that an order of spins or orbitals brings, so the crystal may be unstable against one.", "With a gap as narrow as this crystal's, r²SCAN+rVV10 can put the wrong valley lowest, as it does in Ge.", "Through its 4 P, In shares edges with 2 In. That count leaves out Fr.", "The formation energy is relative to bcc Fr (a calculated form, as the solid has never been made), fcc In and black P (measured enthalpies usually start from red P or else from white P, which lies higher).", "The crystal lies 12 meV per atom above another structure of this formula, one built by analogy with a form of Cs₃InP₂, in space group P-1. That structure has a formation energy of −0.477 eV per atom and 39.6 Å³ per atom, and is listed with 48 atoms in its primitive cell. On its own mesh of k-points, that structure's gap is 0.7 eV in r²SCAN+rVV10 (a full calculation, which looks between those k-points, may find it up to 1 eV narrower, or closed).", "The relaxed crystal is itself among the listed phases, one built by analogy with a form of K₃InP₂.", "No moments survive from a start with parallel spins.", "The band gap is indirect, from a point near k = (0, 0.44, 0) to Γ. At their nearest, the two edges' k-points lie 0.18 Å⁻¹ apart. The least direct gap lies at Γ. Here k is in the reciprocal axes of the conventional cell.", "At its size, the gap in r²SCAN+rVV10 is typically 20 to 40% too narrow, by our tests, and can be under half the real one."]}, "run_times": {"relaxation_and_ground_state": ["The learned potential PET-MAD, first guess at the structure, which DFT may not use (12 atoms): 10 s on 4 vCPUs (AMD EPYC).", "r²SCAN+rVV10 single point, 3 runs (12 atoms): from 58 s (32 k-points) to 2.6 min (24 k-points, spin-polarised) on 4 vCPUs (Intel Xeon), summing to 6.0 min.", "r²SCAN+rVV10 relaxation, 3 runs (12 atoms): from 52 s (96 k-points, 2 steps) to 2.4 min (48 k-points, 9 steps) on 16 vCPUs (Intel Xeon), summing to 4.1 min.", "r²SCAN+rVV10 single point with band energies (12 atoms, 48 k-points, bands at 62 k-points): 32 s on 16 vCPUs (Intel Xeon).", "r²SCAN+rVV10 single point with band energies (12 atoms, 48 k-points, bands at 11 k-points): 77 s on 4 vCPUs (Intel Xeon).", "r²SCAN+rVV10+SOC single point with band energies (12 atoms, 32 k-points, bands at 12 k-points): 1.8 min on 16 vCPUs (Intel Xeon).", "Together these used 2.2 vCPU-hours."]}}